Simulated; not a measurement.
{"formula": "Mg3MnO4", "space_group": "Pmmm", "property": "orbital make-up of the electronic states", "method": {"name": "r²SCAN+U (U = 1.7 eV on Mn), with Löwdin's projections of the states", "program": "our DFT code", "known_error": "In our tests on eleven compounds of Cr to Ni, VASP's U, which acts on other orbitals than our DFT code's, gave the d states 1 to 9 points more of the valence edge, in one made the lowest empty state another band's, and moved the d states' centre up by up to 0.4 eV and the anion's p down by up to 0.6 in the five where those were compared, while another choice of orbitals often changes a share by 10 to 60% of itself."}, "notes": ["Our DFT code projects the states on free atoms' orbitals, made orthogonal by Löwdin's method, and our own script averages over energy, so counts and shares are approximate.", "A shell's centre is the mean energy of the middle 80% of its filled states, over all its element's atoms, and its marks are the means around their 10% and 90% points. Its count includes its share of the bonds, so a formally empty shell has one too.", "What a shell has below the lowest energy that is counted, as in the 2s bands of N, O and F, is left out, so its count can be short.", "Energies are from the valence-band top, and states are counted down to −12 eV. A shell may have gaps between its marks, so its centre is a mean and needn't be a level. Weight in a distant band can pull a mark far out, and the centre too.", "The U lowers the filled states of the shell that it acts on and raises the empty ones, so these figures depend on its size.", "The shares of the highest filled and the lowest empty state are means over any states that are degenerate with them. Those within 0.3 eV can differ, since a flatter band nearby can outweigh that state.", "The remaining notes are on the crystal's structure and ground state.", "In our tests on oxides of divalent Mn or Ni, the gap in r²SCAN with a U was mostly too narrow, by up to 1.8 eV.", "r²SCAN+U can choose the wrong magnetic order, or give one to a crystal that really has none."], "caution": "Some of these results are doubtful; see the notes after them.", "structure": {"cell": {"a": 3.011, "b": 4.275, "c": 6.062}, "sites": [["Mg", "1a", 0, 0, 0], ["Mg", "2t", 0.5, 0.5, 0.2457], ["Mn", "1c", 0, 0, 0.5], ["O", "1e", 0, 0.5, 0], ["O", "1g", 0, 0.5, 0.5], ["O", "2s", 0.5, 0, 0.2368]], "relaxed_in": "r²SCAN+U (U = 1.7 eV on Mn)", "starting_structure": "a calculated one from the Open Quantum Materials Database"}, "values": {"filled_shells": {"Mn 3d": {"electrons_per_atom": 5.2, "centre_eV": -2.6, "lower_mark_eV": -5.4, "upper_mark_eV": -0.2}, "O 2p": {"electrons_per_atom": 5.5, "centre_eV": -3.9, "lower_mark_eV": -5.8, "upper_mark_eV": -2.1}}, "shares_within_0.3_eV_of_the_valence_band_top_percent": {"Mn 3d": 54, "O 2p": 42, "the rest": 4}, "shares_within_0.3_eV_of_the_conduction_band_bottom_percent": {"O 2p": 4, "the rest": 96}, "shares_of_the_highest_filled_state_percent": {"O 2p": 50, "Mn 3d": 48, "the rest": 2}, "shares_of_the_lowest_empty_state_percent": {"O 2p": 1, "the rest": 99}}, "ground_state": {"method": "r²SCAN+U", "program": "our DFT code", "energy_above_hull_meV_per_atom": 21, "magnetic_order": "antiferromagnetic"}, "notes_on_the_results": {"notes": ["The rest of the states lies in shells that aren't named, such as most elements' outer s, or in no orbital, as between the atoms. At the conduction-band bottom it is so large that the named shells are a poor description. Most metals' empty p shells aren't projected on, so their neighbours' counts and shares take in part of that weight."]}, "run_times": {"this_property": ["Our DFT code, r²SCAN+U single point with density of states (16 atoms, 6×6×6 k-mesh, 12×12×12 k-mesh for the density of states, spin-polarised): 51 s on 16 vCPUs (Intel Xeon)."]}}